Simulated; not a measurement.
{"formula": "SrGa2Se4", "space_group": "Cccm", "property": "Seebeck coefficient against doping and temperature", "of": {"carriers": "holes"}, "method": {"name": "Boltzmann equation at a constant relaxation time, on r²SCAN's bands with spin–orbit coupling and without rVV10", "program": "The DFT code and BoltzTraP2 26.3.1", "known_error": "In our only tests with gaps over 1 eV in r²SCAN, on three oxides and TiCoSb, whose gaps reach 2.2 eV, it fell short of all 14 measured coefficients, typically by a third. Our checks add no k-points between the lines that a note describes, so a value can occasionally be off by several times what they show, above all where many bands cross near an edge, as in a supercell."}, "notes": ["Each mass is that of one parabolic band with as many holes and the same conductivity or Seebeck coefficient.", "The values without an axis are for grains of all orientations side by side.", "While one sign of carrier conducts, the coefficient depends on how the relaxation time changes with energy, and not on its length. The second set of values has scattering in proportion to the density of states, which in doped crystals missed measurements by more, nearly always falling short, and sometimes had the wrong sign.", "The highest power factor is sought among the dopings of 10¹⁷ to 10²¹ per cm³ that give the coefficient the carriers' own sign, and leave the Fermi level within 0.5 eV of the gap.", "Doping only moves the Fermi level in the static crystal's bands, which is crude at 10²¹ per cm³. Phonon drag and polarons are left out, and whether the crystal can be so doped or so heated isn't calculated.", "The remaining notes are on the crystal's structure and ground state.", "The gap in r²SCAN+rVV10 is typically 20 to 30% too narrow, by our tests."], "caution": "The crystal's structure or ground state is in some doubt; see the notes after the results.", "structure": {"cell": {"a": 6.26, "b": 10.871, "c": 10.921}, "sites": [["Sr", "4a", 0, 0, 0.25], ["Ga", "8l", 0.0013, 0.2605, 0], ["Se", "8k", 0.25, 0.25, 0.1693], ["Se", "8l", 0.2352, 0.9189, 0]], "relaxed_in": "r²SCAN+rVV10", "starting_structure": "a calculated one from the Materials Project"}, "values": {"net_doping_per_cm3": [1e+18, 1e+19, 1e+20, 1e+21], "seebeck_coefficient_microvolt_per_K": {"300 K": [610, 413, 221, 64], "600 K": [689, 491, 294, 109], "900 K": [729, 530, 333, 140]}, "seebeck_coefficient_with_scattering_by_density_of_states_microvolt_per_K": {"300 K": [561, 364, 181, 50], "600 K": [654, 456, 261, 85], "900 K": [696, 498, 300, 110]}, "seebeck_coefficient_by_axis_microvolt_per_K": {"a": {"300 K": [623, 425, 233, 70], "600 K": [701, 503, 306, 117], "900 K": [739, 540, 342, 148]}, "b": {"300 K": [586, 389, 200, 54], "600 K": [670, 472, 276, 97], "900 K": [713, 515, 317, 129]}, "c": {"300 K": [646, 447, 247, 68], "600 K": [705, 506, 308, 114], "900 K": [738, 540, 341, 144]}}, "conductivity_over_relaxation_time_1e18_per_ohm_m_s": {"300 K": [0.027, 0.27, 2.6, 23], "600 K": [0.024, 0.24, 2.4, 22], "900 K": [0.022, 0.22, 2.1, 19]}, "conductivity_over_relaxation_time_by_axis_1e18_per_ohm_m_s": {"a": {"300 K": [0.024, 0.24, 2.4, 24], "600 K": [0.024, 0.24, 2.4, 23], "900 K": [0.022, 0.22, 2.2, 21]}, "b": {"300 K": [0.04, 0.39, 3.6, 25], "600 K": [0.03, 0.3, 2.9, 23], "900 K": [0.024, 0.24, 2.4, 20]}, "c": {"300 K": [0.018, 0.18, 1.9, 20], "600 K": [0.019, 0.19, 1.9, 19], "900 K": [0.018, 0.18, 1.8, 17]}}, "fermi_level_below_the_valence_band_top_eV": {"300 K": [-0.12, -0.06, 0.01, 0.14], "600 K": [-0.29, -0.17, -0.05, 0.12], "900 K": [-0.49, -0.31, -0.13, 0.1]}, "conductivity_mass_in_electron_masses": {"300 K": [1.0, 1.0, 1.1, 1.2], "600 K": [1.2, 1.2, 1.2, 1.3], "900 K": [1.3, 1.3, 1.3, 1.5]}, "seebeck_mass_in_electron_masses": {"300 K": [2.5, 2.5, 2.5, 2.2], "600 K": [2.3, 2.3, 2.3, 2.0], "900 K": [2.1, 2.1, 2.0, 1.8]}, "highest_power_factor_over_relaxation_time_1e10_W_per_m_K2_s": {"300 K": 15, "600 K": 30, "900 K": 40}, "doping_at_that_power_factor_per_cm3": {"300 K": 3e+20, "600 K": 5e+20, "900 K": 6e+20}, "seebeck_coefficient_at_that_power_factor_microvolt_per_K": {"300 K": 151, "600 K": 168, "900 K": 178}, "gap_of_these_bands_eV": 2.17}, "ground_state": {"method": "r²SCAN+rVV10", "program": "dft", "energy_above_hull_meV_per_atom": 5, "magnetic_order": "none"}, "notes_on_the_results": {"notes": ["The bands have a gap of 2.17 eV, against a gap of 2.21 eV without spin–orbit coupling.", "Within 0.3 eV of their top, the valence bands have maxima at the zone-boundary point k = (0, 0, 0.5) (one valley, shared by 2 bands), at Γ (one valley, 0.06 eV lower) and at Γ (one valley, 0.09 eV lower). Here k is in the reciprocal axes of the conventional cell. Valleys with a barrier of under 15 meV between them count as one. Where two bands cross, the interpolation can make the crossing look like a valley.", "The sums count the calculated bands' states within 1.2 eV of the band edges, with BoltzTraP2's limit on the Fermi function's argument (fd._FD_XMAX) set to 60. For the second set, our script finds the mean squared velocity at each energy in bins of 0.005 meV, on up to eight randomly shifted k-meshes.", "BoltzTraP2 interpolated the bands from 456 k-points that symmetry leaves distinct, and misses further points near the edges by about 1 meV. The crystal's lattice planes lie up to 10.9 Å apart, so each k-point near a band edge was put on a line of 12 across the zone, at right angles to those planes. As a check, the sums were repeated with lines of half as many, and with a Fourier series that is smoother from one line to the next, each time with other random shifts. That changes the given tables of Seebeck coefficients and conductivities by 1% or less, with a coefficient's size taken as at least 86 μV/K and at most 500.", "The remaining notes are on the crystal's structure and ground state.", "The crystal lies 5 meV per atom above another structure of this formula, one from OQMD in space group Fddd."]}, "run_times": {"this_property": ["r²SCAN single point, 2 runs (14 atoms): 13 s (32 k-points) and 24 s (108 k-points) on 4 vCPUs (AMD EPYC).", "r²SCAN single point with band energies (14 atoms, 32 k-points, bands at 57 k-points): 21 s on 16 vCPUs (AMD EPYC).", "r²SCAN single point with band energies (14 atoms, 32 k-points, bands at 15 k-points): 18 s on 4 vCPUs (AMD EPYC).", "r²SCAN+SOC single point with band energies, 5 runs (14 atoms, 32 k-points): from 31 s (bands at 26 k-points) to 3.0 min (bands at 124 k-points) on 16 vCPUs, summing to 7.8 min.", "BoltzTraP2, band interpolation and Boltzmann transport, 3 runs (14 atoms, 13 bands): from 15 s (374 irreducible k-points) to 17 s (456 irreducible k-points) on 4 vCPUs (Intel Xeon), summing to 48 s.", "BoltzTraP2, band interpolation and search for valleys (14 atoms, 13 bands, 214 irreducible k-points): 3 s on 4 vCPUs (AMD EPYC).", "Together these used 2.3 vCPU-hours."]}}